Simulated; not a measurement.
{"formula": "LaCrO3", "space_group": "Pm-3m", "property": "electric field gradients and quadrupole couplings", "method": {"name": "r²SCAN+U (U = 1 eV on Cr)", "program": "dft", "known_error": "In our tests on 74 crystals, none a known magnet or with a U, 83 quadrupole couplings lay typically 10% from the measured ones, but small ones can be far off, and in four salts with nearly degenerate d orbitals Fe's Mössbauer splittings were mostly 1.6 to 3 times too large."}, "notes": ["The gradients are for atoms at rest. Vzz is the tensor's principal value of largest size. A coupling is the size of eQVzz/h, for the isotope's tabulated quadrupole moment Q (Stone, IAEA, INDC(NDS)-0833, 2021).", "The gradients are those of the magnetic state, whose order, uneven filling of the orbitals or slight distortion can give a site a gradient or an asymmetry that the structure's symmetry forbids. Where it makes a site's atoms differ, the largest is given. An NQR line leaves out the hyperfine field of that order, which would split it.", "The remaining notes are on the crystal's structure and ground state.", "A real form can lie above another if it is made at high pressure or temperature. DFT can also misrank two forms, as r²SCAN puts rutile above anatase, and hcp Co above bcc.", "In our tests on oxides, the gap in r²SCAN with a U missed measured ones by 0.5 eV on average, and was about as often too wide as too narrow.", "r²SCAN+U can choose the wrong magnetic order, or give one to a crystal that really has none."], "structure": {"cell": {"a": 3.875}, "sites": [["La", "1a", 0, 0, 0], ["Cr", "1b", 0.5, 0.5, 0.5], ["O", "3c", 0, 0.5, 0.5]], "relaxed_in": "r²SCAN+U (U = 1 eV on Cr)", "starting_structure": "a calculated one from the Materials Project"}, "values": {"sites": {"La": {"Vzz_1e21_V_per_m2": 0.0}, "Cr": {"Vzz_1e21_V_per_m2": 0.0}, "O": {"Vzz_1e21_V_per_m2": 3.36, "asymmetry": 0.0, "Vzz_axis": "along ⟨100⟩ (towards a neighbouring Cr)", "isotope": "17O", "quadrupole_coupling_size_MHz": 2.08, "highest_NQR_line_MHz": 0.623}}}, "ground_state": {"method": "r²SCAN+U", "program": "dft", "energy_above_hull_meV_per_atom": 40, "magnetic_order": "antiferromagnetic"}, "notes_on_the_results": {"notes": ["Among the atoms of O, Vzz lies along 3 different directions.", "By Löwdin's projections, O's p orbital along the axis of Vzz holds 1.62 electrons, and the two across it 1.70 each on average. These counts move charge from anions to cations, so they compare only between sites with like neighbours, and to about 0.03 electron. In our tests an imbalance of under 0.2 electron followed the gradient poorly.", "The remaining notes are on the crystal's structure and ground state.", "The crystal lies 40 meV per atom above another structure of this formula, a measured one (COD 2104121) in space group Pnma."]}, "run_times": {"this_property": ["r²SCAN+U single point with electric field gradients (10 atoms, 7×7×7 k-mesh, spin-polarised): 9 s on 4 vCPUs (AMD EPYC).", "r²SCAN+U single point (10 atoms, 7×7×7 k-mesh, spin-polarised): 10 s on 4 vCPUs (AMD EPYC).", "Together these used 76 vCPU-seconds."]}}